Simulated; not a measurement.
{"formula": "Rb2K2OI2", "space_group": "I4/mmm", "property": "point defect", "of": {"defect": "I on O's site"}, "method": {"name": "HSE06 supercell at one k-point, with the atoms held where r²SCAN+rVV10 left them after a search in PBEsol, and corrected for its size", "program": "VASP 6.6.1, with our DFT code for the band gap and the permittivities, and pydefect 0.10.1 for the correction"}, "notes": ["Charges from +1 to −1 were calculated, in a supercell of 56 atoms whose images lie 10.6 Å apart. There, at one mean-value k-point, away from Γ, VASP relaxed ten defect structures with PBEsol, and then, with r²SCAN+rVV10, the best at each charge that the defect held. A relaxation stops, often at its first step in the second functional, once it is predicted to gain under 4 meV more in the first or 8 meV in the second, and that gain is counted. One that runs out of steps may have up to 50 meV left. The size correction (after Kumagai and Oba) uses a static permittivity of 5.6 to 6.0 by axis.", "Only the nearest neighbours are listed, so longer bonds may be left out.", "The remaining notes are on the crystal's structure and ground state.", "The gap in r²SCAN+rVV10 is typically 20 to 30% too narrow, by our tests."], "caution": "Some of these results are doubtful; see the notes after them.", "structure": {"cell": {"a": 5.289, "c": 17.948}, "sites": [["Rb", "4e", 0, 0, 0.1495], ["K", "4c", 0, 0.5, 0], ["O", "2a", 0, 0, 0], ["I", "4e", 0, 0, 0.3583]], "relaxed_in": "r²SCAN+rVV10", "starting_structure": "a calculated one, made by putting other elements into a structure from the Materials Project or the Crystallography Open Database and relaxing it with the learned potential PET-OMat"}, "values": {"host_band_gap_eV": 2.44, "stable_charges": [1, 0], "further_charges_may_be_stable": true, "transition_levels": [{"charges": "+1/0", "above_valence_band_eV": 2.3, "below_conduction_band_eV": 0.14, "kind": "shallow donor"}]}, "ground_state": {"method": "r²SCAN+rVV10", "program": "our DFT code", "energy_above_hull_meV_per_atom": 0, "magnetic_order": "none"}, "notes_on_the_results": {"notes": ["VASP then ran HSE06 on two of the defect's structures and on the perfect cell, with the atoms held. Those are the states that were stable in r²SCAN or might become so, and the hybrid hasn't tested any other charge. The valence-band top is the perfect cell's highest level, moved by r²SCAN's step from its k-point to the true top, and the gap of 2.4 eV is HSE06's by our DFT code. These values leave out spin–orbit coupling, which hardly changes the ground state's gap.", "As the Fermi level rises through the gap, the defect's charge goes from +1 to 0. (+1/0) is shallow: no deeper state of its electron was found, and a hydrogen-like model with a calculated band mass of 0.35 free-electron masses binds it by roughly 0.14 eV. No negative state was found to be stable in the gap.", "Counting from the valence-band top, the study from r²SCAN+rVV10's energies, in the same gap, has (+1/0) shallow, about 0.14 eV from the conduction-band bottom by a hydrogen-like model.", "At a charge of +1, it has 4 K at 2.98 Å and 2 Rb at 3.27 to 3.38 Å, where O had 4 K at 2.64 Å and 2 Rb at 2.68 Å.", "At a charge of −1 the extra electrons spread widely from each of the search's usual starting structures that settled in PBEsol, whose conduction band lies too low. So four distorted starting structures were relaxed again at a k-point where that band lies 0.77 eV higher. None gave a settled structure with those electrons localised in the gap. A DX centre isn't ruled out.", "A shallow level's depth isn't the hybrid's own, since the model takes its mass and permittivity from the study in r²SCAN. HSE06 often makes so wide a gap too narrow, by a few tenths of an eV or, in the widest, by over 2 eV, so levels may lie further from one edge or both than is given, and one just inside the true gap may be missed."], "on_the_method": {"known_error": "This sort of defect wasn't checked systematically, but donors' levels deeper than 0.1 eV were 0.3 eV from measured ones on average, and anion vacancies' 0.5 eV."}}, "run_times": {"this_property": ["Our DFT code, r²SCAN single point, 2 runs (7 atoms): 6 s (147 k-points) and 7 s (36 k-points) on 4 vCPUs.", "Our DFT code, r²SCAN single point with band energies, 3 runs (7 atoms): from 5 s (36 k-points, bands at 4 k-points) to 11 s (72 k-points, bands at 4 k-points) on 4 vCPUs, summing to 27 s.", "Our DFT code, HSE06 single point (7 atoms, 75 k-points): 34 s on 16 vCPUs (Intel Xeon).", "Our DFT code, r²SCAN DFPT Γ-point phonons, permittivity and Born charges with their ground state (7 atoms, 75 k-points, further k-points of its own for the field's response): 29 s on 16 vCPUs (Intel Xeon).", "pydefect, finite-size charge corrections, 10 runs: 2 to 3 s each on 4 vCPUs, summing to 22 s.", "Its runs, timed or not, include those on the perfect crystal, and the semilocal search for the defect's structures."]}}